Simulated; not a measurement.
{"material": "P6₃/mcm Y₅Ge₃(0001) on Pnma PtGe(101)", "family": "joints between two conductors", "design": {"substrate": "PtGe", "film": "Y5Ge3", "fit": 1}, "method": "One abrupt interface between two stoichiometric slabs in vacuum, at 0 K, with the film strained to the substrate. Indices are on the axes of each space group's standard setting. Each crystal was relaxed beforehand in r²SCAN+rVV10 in VASP. The learned potential PET-MAD ranked its faces and endings, and with D3 chose the arrangement, and but for magnetic metals and some other magnets set the film's thinning and inner displacements and each slab's far face, which DFT holds as they are. r²SCAN+rVV10 in our DFT code (PAW, 480 eV, dipole correction) relaxed up to 6 Å on each side of the interface, and the same atoms of each slab alone, for up to three pairs of endings. The values are those of the pair with the highest work of separation less the cost of its two cuts, which is the potential's less what the bare slabs gain in DFT.", "check_against_measurements": {"summary": "The works were compared with published values for 30 pairs. The 6 pairs of solid elements, whose values rest on estimated surface energies, were 0.27 J/m² off (root mean square), but the 24 of a metal on a carbide, nitride or boride, mostly measured as liquid drops and then raised by 28% (the median by which the solid metals' calculated surface energies exceed their liquids' measured surface tensions), were 1.3 J/m² too high on average, and their differences hardly beat predicting none (1.15 against 1.26 J/m²). The work functions of 41 faces, nearly all of elements, were 0.31 eV off, and 0.11 eV too low on average. Works between other compounds, and the distance, are unchecked. About a fifth of the library was added after this comparison: most of its magnets, ordered alloys and semimetals, every crystal of over 24 atoms, and those with Pr, Nd or a noble gas.", "properties": {"work of separation": {"bar": "missed, with an error in a change of 1.18 J/m², against a bar of 0.45 and 1.44 for predicting no change", "least_change_taken_as_resolved": "1.45 J/m²"}, "contact potential": {"bar": "missed, with an error in a change of 0.41 eV, against a bar of 0.30 and 0.82 for predicting no change", "least_change_taken_as_resolved": "0.45 eV"}}}, "warnings": ["Nothing tests how far the two crystals would react in time, or whether this interface could be grown. Other faces, endings or oxygen contents can give very different values."], "caution": "Some of these results are doubtful; see the notes after them.", "substrate": {"formula": "PtGe", "space_group": "Pnma", "lattice_lengths_A": [5.757, 3.713, 6.092], "face": "(101)", "cells_in_the_ending": 1, "outer_planes_before_relaxing": "Ge, Pt₂Ge at 0.8 Å, Pt₂Ge at 2.5 Å", "on_the_relaxed_bare_face": "each element's outermost atom lies at a depth of 0.0 Å for Ge and 0.8 Å for Pt", "bare_work_function_eV": 5.07}, "film": {"formula": "Y5Ge3", "space_group": "P6_3/mcm", "lattice_lengths_A": [8.473, 8.473, 6.415], "face": "(0001)", "cells_in_the_ending": 1, "outer_planes_before_relaxing": "Y₂, Y₃Ge₃ at 1.6 Å", "on_the_relaxed_bare_face": "each element's outermost atom lies at a depth of 0.0 Å for Y and 1.4 Å for Ge", "note": "The lattice lengths are the unstrained crystal's, and the bare levels the strained film's.", "bare_work_function_eV": 2.43}, "fit": "2 cells of Y₅Ge₃(0001) on 4 of PtGe(101), with [11-20] along [10-1], in 124.5 Å² and 160 atoms; the film is strained by +1.2% and −1.1% in the plane and +0.1% along its normal", "values": {"work_of_separation_J_per_m2": 3.23, "shortest_distance_across_A": 2.51, "contact_potential_eV": -2.63}, "standard_errors": {}, "definitions": {"work_of_separation_J_per_m2": "The energy to part the interface into two relaxed slabs, with the film still strained.", "shortest_distance_across_A": "The shortest distance between an atom of the substrate and one of the film.", "contact_potential_eV": "The film's work function less the substrate's, on the bare faces that join."}, "search": ["the learned potential PET-MAD, with D3's dispersion, relaxed 96 placings of 6 pairs of endings, and has a work of separation of 3.15 J/m² for this one", "PtGe ends, before relaxing and in one cell of its face, in Ge, Pt₂Ge at 0.8 Å, Pt₂Ge at 2.5 Å", "Y₅Ge₃ ends, before relaxing and in one cell of its face, in Y₂, Y₃Ge₃ at 1.6 Å"], "other_endings": ["in the same DFT with PtGe ending in Pt₂Ge, Ge at 0.9 Å, Ge at 1.7 Å, Pt₂Ge at 2.5 Å, which ranks 0.12 J/m² behind: contact potential −2.54 eV and work of separation 3.12 J/m², with a bare work function of 4.98 eV for PtGe and Ge–Pt nearest across (its joined cell's furthest atom, of Ge, moved 1.21 Å; less sure, for a rearranged joined cell)", "in the same DFT with PtGe ending in Pt₂Ge, Ge at 0.9 Å, Ge at 1.7 Å, Pt₂Ge at 2.5 Å and Y₅Ge₃ ending in Y, Y₃Ge₃ at 1.6 Å (the cut goes through a plane of Y₂, and leaves it partly filled, with Y), which ranks 0.39 J/m² behind: contact potential −2.55 eV and work of separation 2.90 J/m², with a bare work function of 4.98 eV for PtGe, a bare work function of 2.43 eV for Y₅Ge₃ and Ge–Pt nearest across (its joined cell's furthest atom, of Pt, moved 1.99 Å; less sure, for a rearranged joined cell and the start of a reaction or of mixing)"], "bonding": "shortest distance across 2.51 Å (Ge–Pt, the film's atom first); contacts within 1.17 times their covalent radii and 0.7 Å of both atoms' shortest: Ge–Pt 3.2 per nm² at 2.51–2.53 Å, Y–Pt 19.3 per nm² at 2.73–3.36 Å, Y–Ge 14.5 per nm² at 2.74–3.23 Å", "structure": {"cell_A": [[0.0, 8.381, 0.0], [-14.851, 0.0, 0.0], [0.0, 0.0, 38.4]], "symbols": "Ge Ge Pt Pt Pt Pt Ge Ge Ge Ge Pt Pt Pt Pt Ge Ge Ge Ge Pt Pt Pt Pt Ge Ge Ge Ge Pt Pt Pt Pt Ge Ge Ge Ge Pt Pt Pt Pt Ge Ge Ge Ge Pt Pt Pt Pt Ge Ge Ge Ge Pt Pt Pt Pt Ge Ge Ge Ge Pt Pt Pt Pt Ge Ge Ge Ge Pt Pt Pt Pt Ge Ge Ge Ge Pt Pt Pt Pt Ge Ge Ge Ge Pt Pt Pt Pt Ge Ge Ge Ge Pt Pt Pt Pt Ge Ge Y Y Y Ge Ge Ge Y Y Y Y Y Ge Ge Ge Y Y Y Y Y Ge Ge Ge Y Y Y Y Y Ge Ge Ge Y Y Y Y Y Ge Ge Ge Y Y Y Y Y Ge Ge Ge Y Y Y Y Y Ge Ge Ge Y Y Y Y Y Ge Ge Ge Y Y", "substrate_atoms": 96, "positions_from_the_learned_potential_A": [[-8.35, 0.29, 7.4], [-8.35, 5.2, 7.96], [-8.35, 2.72, 8.36], [-10.22, 6.97, 8.18], [-8.36, 0.26, 9.91], [-10.21, 4.58, 9.84], [-10.21, 2.05, 9.85], [-10.21, 7.0, 10.65], [-8.35, 4.77, 11.5], [-8.35, 1.36, 12.24], [-8.35, 7.24, 12.41], [-10.21, 3.06, 12.34], [-8.32, 4.85, 13.95], [-10.21, 0.66, 13.97], [-10.13, 6.54, 14.21], [-10.33, 3.15, 14.85], [-8.41, 1.0, 15.78], [-8.4, 6.03, 17.1], [-8.58, 3.62, 16.48], [-10.29, 7.63, 16.56], [-7.88, 1.46, 18.2], [-9.67, 6.54, 19.34], [-10.74, 4.4, 18.12], [-10.05, 0.72, 18.66], [-4.64, 0.29, 7.4], [-4.64, 5.2, 7.96], [-4.64, 2.72, 8.36], [-6.5, 6.97, 8.18], [-4.64, 0.26, 9.91], [-6.5, 4.58, 9.84], [-6.5, 2.05, 9.85], [-6.5, 7.0, 10.65], [-4.64, 4.77, 11.5], [-4.64, 1.36, 12.24], [-4.64, 7.24, 12.41], [-6.5, 3.06, 12.34], [-4.68, 4.86, 13.94], [-6.5, 0.74, 14.06], [-6.5, 6.56, 14.27], [-6.5, 3.26, 14.87], [-4.59, 0.97, 15.8], [-4.61, 6.05, 17.06], [-4.43, 3.61, 16.46], [-6.51, 7.65, 16.52], [-5.15, 1.46, 18.22], [-6.5, 5.75, 18.86], [-6.5, 3.55, 17.78], [-6.52, 8.14, 19.28], [-0.93, 0.29, 7.4], [-0.93, 5.2, 7.96], [-0.93, 2.72, 8.36], [-2.79, 6.97, 8.18], [-0.93, 0.26, 9.91], [-2.79, 4.58, 9.84], [-2.78, 2.05, 9.85], [-2.78, 7.0, 10.65], [-0.93, 4.77, 11.5], [-0.93, 1.36, 12.24], [-0.93, 7.24, 12.41], [-2.78, 3.06, 12.34], [-0.94, 4.83, 14.01], [-2.8, 0.66, 13.97], [-2.84, 6.53, 14.21], [-2.64, 3.15, 14.87], [-0.93, 0.86, 15.72], [-0.93, 5.79, 16.39], [-0.57, 3.14, 16.63], [-2.67, 7.61, 16.56], [-1.2, 2.32, 19.3], [-3.34, 6.48, 19.29], [-2.37, 4.28, 18.01], [-2.97, 0.68, 18.64], [-12.07, 0.29, 7.4], [-12.07, 5.2, 7.96], [-12.07, 2.72, 8.36], [-13.93, 6.97, 8.18], [-12.07, 0.26, 9.91], [-13.93, 4.58, 9.84], [-13.92, 2.05, 9.85], [-13.92, 7.0, 10.65], [-12.07, 4.77, 11.5], [-12.07, 1.36, 12.24], [-12.07, 7.24, 12.41], [-13.92, 3.06, 12.34], [-12.05, 4.84, 14.0], [-13.92, 0.62, 13.92], [-13.93, 6.53, 14.11], [-13.91, 3.1, 14.74], [-12.06, 0.85, 15.74], [-12.05, 5.85, 16.35], [-12.3, 3.17, 16.55], [-13.93, 7.69, 16.46], [-11.87, 2.34, 19.26], [-13.89, 5.4, 18.0], [-13.97, 3.72, 19.64], [-13.96, 1.45, 18.09], [-8.54, 6.61, 30.99], [-13.95, 5.82, 30.96], [-11.93, 2.42, 31.0], [-11.17, 5.14, 30.87], [-13.95, 0.42, 30.85], [-9.31, 0.95, 30.86], [-9.01, 3.57, 29.6], [-11.46, 7.75, 29.6], [-12.12, 4.59, 27.89], [-6.52, 5.69, 27.9], [-8.35, 0.41, 27.9], [-9.43, 6.1, 27.92], [-6.52, 2.66, 27.91], [-11.04, 1.91, 27.92], [-11.46, 7.75, 26.31], [-9.0, 3.56, 26.31], [-8.34, 6.72, 24.71], [-13.94, 5.61, 24.62], [-12.15, 2.56, 24.69], [-11.03, 5.23, 24.68], [-13.94, 0.27, 24.66], [-9.46, 1.0, 24.74], [-8.98, 3.47, 23.15], [-11.46, 7.79, 22.99], [-11.95, 4.68, 21.37], [-6.52, 5.76, 21.66], [-8.45, 0.38, 21.33], [-9.4, 6.01, 21.79], [-6.52, 2.67, 21.81], [-10.95, 1.96, 21.61], [-12.28, 7.5, 19.11], [-8.65, 3.65, 19.81], [-1.12, 2.42, 30.99], [-6.52, 1.63, 30.96], [-4.5, 6.61, 31.0], [-3.74, 0.95, 30.87], [-6.52, 4.61, 30.85], [-1.88, 5.14, 30.86], [-1.58, 7.76, 29.6], [-4.04, 3.56, 29.6], [-4.69, 0.4, 27.89], [-13.95, 1.5, 27.9], [-0.92, 4.6, 27.9], [-2.0, 1.91, 27.92], [-13.94, 6.85, 27.91], [-3.61, 6.1, 27.92], [-4.04, 3.56, 26.31], [-1.58, 7.75, 26.31], [-0.89, 2.55, 24.7], [-6.52, 1.36, 24.67], [-4.69, 6.73, 24.71], [-3.57, 1.01, 24.73], [-6.52, 4.44, 24.75], [-2.0, 5.23, 24.68], [-1.58, 7.78, 23.0], [-4.07, 3.49, 23.16], [-4.58, 0.38, 21.32], [-13.94, 1.57, 21.52], [-1.08, 4.66, 21.44], [-2.09, 1.96, 21.65], [-13.94, 6.95, 21.62], [-3.63, 6.01, 21.76], [-4.37, 3.64, 19.84], [-0.74, 7.44, 19.11]], "relaxed_positions_A": [[-8.35, 0.29, 7.4], [-8.35, 5.2, 7.96], [-8.35, 2.72, 8.36], [-10.22, 6.97, 8.18], [-8.36, 0.26, 9.91], [-10.21, 4.58, 9.84], [-10.21, 2.05, 9.85], [-10.21, 7.0, 10.65], [-8.35, 4.77, 11.5], [-8.35, 1.36, 12.24], [-8.35, 7.24, 12.41], [-10.21, 3.06, 12.34], [-8.34, 4.82, 13.95], [-10.2, 0.61, 13.99], [-10.16, 6.51, 14.21], [-10.34, 3.1, 14.83], [-8.39, 0.95, 15.77], [-8.41, 5.97, 16.93], [-8.58, 3.54, 16.48], [-10.29, 7.59, 16.59], [-7.86, 1.37, 18.24], [-9.8, 6.43, 19.24], [-10.62, 4.24, 18.08], [-10.05, 0.65, 18.68], [-4.64, 0.29, 7.4], [-4.64, 5.2, 7.96], [-4.64, 2.72, 8.36], [-6.5, 6.97, 8.18], [-4.64, 0.26, 9.91], [-6.5, 4.58, 9.84], [-6.5, 2.05, 9.85], [-6.5, 7.0, 10.65], [-4.64, 4.77, 11.5], [-4.64, 1.36, 12.24], [-4.64, 7.24, 12.41], [-6.5, 3.06, 12.34], [-4.66, 4.82, 13.95], [-6.5, 0.67, 14.04], [-6.5, 6.52, 14.26], [-6.5, 3.19, 14.84], [-4.61, 0.94, 15.77], [-4.59, 5.96, 16.91], [-4.42, 3.52, 16.47], [-6.5, 7.59, 16.52], [-5.14, 1.36, 18.24], [-6.5, 5.65, 18.72], [-6.5, 3.41, 17.74], [-6.51, 8.02, 19.27], [-0.93, 0.29, 7.4], [-0.93, 5.2, 7.96], [-0.93, 2.72, 8.36], [-2.79, 6.97, 8.18], [-0.93, 0.26, 9.91], [-2.79, 4.58, 9.84], [-2.78, 2.05, 9.85], [-2.78, 7.0, 10.65], [-0.93, 4.77, 11.5], [-0.93, 1.36, 12.24], [-0.93, 7.24, 12.41], [-2.78, 3.06, 12.34], [-0.94, 4.77, 13.97], [-2.8, 0.6, 13.99], [-2.83, 6.51, 14.21], [-2.65, 3.1, 14.83], [-0.96, 0.89, 15.74], [-0.88, 5.86, 16.31], [-0.65, 3.26, 16.61], [-2.69, 7.57, 16.59], [-1.17, 2.27, 19.29], [-3.21, 6.4, 19.23], [-2.4, 4.21, 18.06], [-2.96, 0.63, 18.69], [-12.07, 0.29, 7.4], [-12.07, 5.2, 7.96], [-12.07, 2.72, 8.36], [-13.93, 6.97, 8.18], [-12.07, 0.26, 9.91], [-13.93, 4.58, 9.84], [-13.92, 2.05, 9.85], [-13.92, 7.0, 10.65], [-12.07, 4.77, 11.5], [-12.07, 1.36, 12.24], [-12.07, 7.24, 12.41], [-13.92, 3.06, 12.34], [-12.06, 4.78, 13.97], [-13.92, 0.62, 13.96], [-13.93, 6.53, 14.1], [-13.92, 3.08, 14.74], [-12.04, 0.89, 15.74], [-12.11, 5.88, 16.31], [-12.31, 3.27, 16.57], [-13.92, 7.71, 16.48], [-11.86, 2.29, 19.26], [-13.91, 5.37, 18.03], [-13.94, 3.68, 19.65], [-13.94, 1.5, 18.0], [-8.54, 6.66, 31.0], [-13.94, 5.87, 30.96], [-11.92, 2.47, 31.0], [-11.16, 5.19, 30.87], [-13.94, 0.47, 30.85], [-9.3, 1.0, 30.87], [-9.01, 3.61, 29.61], [-11.46, 7.8, 29.61], [-12.11, 4.64, 27.9], [-6.52, 5.74, 27.91], [-8.35, 0.45, 27.9], [-9.42, 6.15, 27.92], [-6.51, 2.7, 27.91], [-11.03, 1.96, 27.92], [-11.46, 7.8, 26.31], [-9.0, 3.61, 26.31], [-8.33, 6.76, 24.7], [-13.94, 5.65, 24.63], [-12.13, 2.57, 24.7], [-11.02, 5.26, 24.7], [-13.94, 0.3, 24.69], [-9.45, 1.04, 24.72], [-9.0, 3.53, 23.13], [-11.45, 7.79, 22.97], [-11.95, 4.69, 21.32], [-6.51, 5.79, 21.58], [-8.39, 0.4, 21.39], [-9.4, 6.03, 21.68], [-6.51, 2.71, 21.83], [-10.93, 1.95, 21.59], [-12.31, 7.5, 19.09], [-8.6, 3.6, 19.82], [-1.11, 2.47, 31.0], [-6.52, 1.68, 30.96], [-4.5, 6.66, 31.0], [-3.74, 1.0, 30.87], [-6.52, 4.66, 30.85], [-1.88, 5.19, 30.87], [-1.58, 7.81, 29.61], [-4.03, 3.61, 29.61], [-4.69, 0.45, 27.9], [-13.94, 1.55, 27.91], [-0.92, 4.64, 27.9], [-2.0, 1.96, 27.92], [-13.94, 6.9, 27.91], [-3.6, 6.15, 27.92], [-4.03, 3.61, 26.31], [-1.57, 7.8, 26.31], [-0.9, 2.57, 24.7], [-6.52, 1.42, 24.7], [-4.7, 6.76, 24.71], [-3.58, 1.04, 24.72], [-6.52, 4.47, 24.74], [-2.01, 5.26, 24.7], [-1.58, 7.78, 22.98], [-4.04, 3.53, 23.14], [-4.64, 0.4, 21.4], [-13.94, 1.56, 21.55], [-1.07, 4.68, 21.35], [-2.1, 1.95, 21.61], [-13.94, 6.97, 21.64], [-3.62, 6.02, 21.67], [-4.4, 3.59, 19.83], [-0.7, 7.47, 19.09]], "largest_force_eV_per_A": 0.034}, "notes_on_the_results": {"warnings": ["The joined cell has rearranged, moving an atom of Ge in PtGe by 2.6 Å and an atom of Y in Y₅Ge₃ by 1.2 Å, and another search could end elsewhere."]}, "run_times": ["structure search with the learned potential PET-MAD and D3 (160 atoms): 465 s on 16 vCPUs (AMD EPYC).", "r²SCAN+rVV10 relaxation of a slab in our DFT code, 7 runs (64 to 160 atoms): 82 to 1,160 s each on 16 vCPUs (Intel Xeon).", "r²SCAN+rVV10 single point of a slab in our DFT code, 7 runs (64 to 160 atoms): 61 to 369 s each on 16 vCPUs (AMD EPYC, Intel Xeon)."]}